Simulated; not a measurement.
{"formula": "Na2PtSe2", "space_group": "Cmc2_1", "property": "self-trapping of a carrier as a small polaron", "of": {"carrier": "hole"}, "method": {"name": "r²SCAN supercell at one k-point, searched from several distortions in PBEsol, with the carrier's self-interaction avoided by taking its energy from an orbital of the distorted, neutral cell and its forces from a run with a twentieth of it, and corrected for the cell's size", "program": "VASP 6.6.1, with our DFT code for the permittivities, and pydefect 0.10.1 for the correction", "known_error": "In 34 cases in oxides and halides, of which only three were free holes, it agreed with measurement on whether a carrier traps itself."}, "notes": ["The remaining notes are on the crystal's structure and ground state.", "The gap in r²SCAN is typically 20 to 30% too narrow, by our tests."], "caution": "Some of these results are doubtful; see the notes after them.", "values": {"trapping_energy_eV": null}, "structure": {"cell": {"a": 3.709, "b": 10.748, "c": 11.309}, "sites": [["Na", "4a", 0, 0.0618, 0], ["Na", "4a", 0, 0.3253, 0.2287], ["Pt", "4a", 0, 0.3632, 0.882], ["Se", "4a", 0, 0.0511, 0.2611], ["Se", "4a", 0, 0.2225, 0.503]], "relaxed_in": "r²SCAN", "starting_structure": "a calculated one from the Materials Project"}, "ground_state": {"method": "r²SCAN", "program": "our DFT code", "energy_above_hull_meV_per_atom": 0, "magnetic_order": "none"}, "notes_on_the_results": {"notes": ["The supercell has 50 atoms, and its images lie 10.7 Å apart. In that cell, at one mean-value k-point, away from Γ, VASP relaxed six starting distortions with PBEsol, in which none bound the hole, and then the likeliest of them with r²SCAN. In r²SCAN, at that k-point, the undistorted cell's highest filled orbital is 62% on Pt and 38% on Se, counting only what lies within spheres about the atoms. The hole's level is the energy of the highest filled orbital of the distorted, neutral cell.", "The numbers below aren't settled, and the hole may not be trapped at all, since it is spread over many atoms, and bound only by the correction for the cell's size.", "A localised hole gains only 0.01 eV over a free one at the valence-band top, which is too little to tell whether it traps itself. Its level lies 0.26 eV above that edge, and the distortion costs 0.25 eV of that. In this small cell the hole is on the verge of spreading out, so these numbers are for the lowest-energy structure in which it stayed localised. The true polaron may be a little wider, with a slightly different energy, and its level's depth is less certain than usual.", "18% of its orbital is on one Pt, with 34% in all on three more Pt and 27% in all on three Se, up to 5.8 Å away. The first Pt's 4 bonds to Se, of 2.49 Å, change by between −0.05 and +0.01 Å.", "These energies already include pydefect's correction for the cell's small size, mostly for the ions' polarisation beyond it. It lowers the hole's energy by 0.13 eV and deepens its level by 0.25 eV, but those parts depend on the supercell, and only the totals belong to the crystal. The correction uses a high-frequency permittivity of 4.7 to 9.4 by axis, and a static permittivity of 7.9 to 16.2 by axis.", "Spin–orbit coupling is left out, which on Pt and Se could change the trapping energy by a tenth of an eV or more. Much of the valence-band top lies on Pt.", "Hopping barrier: not settled, since hops are searched for in PBEsol, which doesn't hold the hole in this state.", "The remaining notes are on the crystal's structure and ground state.", "An estimate puts this formula's other structure higher. It rests on a stored DFT result in our DFT code's r²SCAN+rVV10, shifted by a fit to the scale of our DFT code's r²SCAN. Only the shift depends on a structure that a learned potential relaxed."]}, "run_times": {"this_property": ["Our DFT code, r²SCAN single point (10 atoms, 48 k-points): 9 s on 4 vCPUs (AMD EPYC).", "Our DFT code, r²SCAN DFPT Γ-point phonons, permittivity and Born charges with their ground state (10 atoms, 80 k-points, further k-points of its own for the field's response): 51 s on 16 vCPUs (AMD EPYC).", "pydefect, finite-size charge corrections: 2 s on 4 vCPUs (Intel Xeon)."]}}